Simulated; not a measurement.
{"material": "amorphous Zr₃₂Cu₃₁Ta₁₉P₁₈", "family": "amorphous metals", "design": {"base": "Zr", "second": "P", "second_percent": 18, "third": "Cu", "third_percent": 31, "fourth": "Ta", "fourth_percent": 19}, "nominal_atomic_percent": {"Cu": 31.0, "P": 18.0, "Ta": 19.0, "Zr": 32.0}, "method": "The learned potential PET-MAD-S 1.6 cooled 6 melts of about 100 atoms (starting temperature 2300 to 2800 K) at 26 to 31 K/ps, with its pressure corrected to DFT's, to 45% of their starting temperature, and then to 300 K in a few ps. r²SCAN then relaxed each glass's atoms and volume at 0 K. So fast a quench leaves more disorder than a real glass has, and the composition may really crystallise or unmix. VASP then calculated the cells in r²SCAN at one k-point, without spin. A cell counts as relaxed if no force is over 0.15 eV/Å. A learned potential proposes how the ions follow a strain, and directions in which it slides are pinned. That can leave one cell's modulus a fifth too high. The moduli are Voigt's averages, an upper bound. Neighbours are counted within the mean of their solid-angle shells (but within 0.4 Å of the sum of their covalent radii for a pair of B or P with B, Si, P or Ge), and their means are over the atoms. The mean bond length averages each kind of bond's median. In the list of neighbours alone, the pairs of Zr with any metal are instead counted up to the first minimum in each pair's radial distribution function, pooled over our metallic glasses: 3.82 Å for Cu–Zr, 4.04 Å for Ta–Zr and 4.18 Å for Zr–Zr. Those minima are broad, and cutoffs that were 0.1 Å shorter would lower the count around Zr by 2%. The longest of those pairs needn't touch. The solid-angle shells leave out a large atom's furthest neighbours, so the mean coordination number is under this list's average of 12.7, and the mean bond length is shorter than it would be over this list's pairs. Counts up to those minima weren't in the check against measurements. The formation energy is from the elements' crystals and molecules, whose runs had their own cutoff and k-meshes, with no correction.", "check_against_measurements": {"summary": "Against measurements on amorphous metals, this method's mean error, and its root-mean-square error in a change, were: density 3% high and 9% (31 cases); Young's modulus 9% low and 17% (58 cases, and 2 with no value). Over amorphous materials of all sorts, they were 1% high and 2% for 50 bond lengths, and 1% high and 13% for 53 coordination numbers. No formation energy or thermal conductivity was compared. Magnetisations were compared almost only for alloys rich in Fe, Co and Ni. The spins start parallel, so a dilute alloy can keep a moment here and really be no ferromagnet, as Co₄₅Y₅₅ did, with 0.12 T.", "properties": {"density": {"bar": "missed, with an error in a change of 9%, against a bar of 5.5% and 80% for predicting no change", "least_change_taken_as_resolved": "10%"}, "Young's modulus": {"bar": "missed, with an error in a change of 17% (20% among films), against a bar of 11% and 81% for predicting no change", "least_change_taken_as_resolved": "22%"}}}, "density_g_per_cm3": {"mean": 8.762, "standard_error": 0.033, "cells": 6}, "youngs_modulus_gpa": null, "mean_coordination": {"mean": 11.617, "standard_error": 0.076, "cells": 6}, "mean_bond_length_angstrom": {"mean": 2.863, "standard_error": 0.004, "cells": 6}, "formation_energy_ev_per_atom": {"mean": -0.4, "standard_error": 0.005, "cells": 6}, "reuss_lower_bound_on_youngs_modulus_gpa": null, "neighbours": {"Cu": {"Cu": {"number": 3.645, "median_distance_angstrom": 2.55}, "P": {"number": 0.995, "median_distance_angstrom": 2.568}, "Ta": {"number": 2.145, "median_distance_angstrom": 2.763}, "Zr": {"number": 4.425, "median_distance_angstrom": 2.879}}, "P": {"Cu": {"number": 1.713, "median_distance_angstrom": 2.568}, "Ta": {"number": 1.815, "median_distance_angstrom": 2.574}, "Zr": {"number": 5.083, "median_distance_angstrom": 2.712}}, "Ta": {"Cu": {"number": 3.5, "median_distance_angstrom": 2.763}, "P": {"number": 1.719, "median_distance_angstrom": 2.574}, "Ta": {"number": 2.93, "median_distance_angstrom": 2.942}, "Zr": {"number": 5.404, "median_distance_angstrom": 3.232}}, "Zr": {"Cu": {"number": 4.286, "median_distance_angstrom": 2.879}, "P": {"number": 2.859, "median_distance_angstrom": 2.712}, "Ta": {"number": 3.208, "median_distance_angstrom": 3.232}, "Zr": {"number": 5.635, "median_distance_angstrom": 3.465}}}, "notes_on_the_results": {"why_null": "Values of youngs_modulus_gpa and reuss_lower_bound_on_youngs_modulus_gpa that aren't known to be sound are left out."}, "run_times": ["melt and quench on the learned potential PET-MAD-S 1.6 (with VASP's single points, to correct its pressure), 6 runs (100 atoms): 5,715 to 10,142 s each on 4 vCPUs (AMD EPYC).", "r²SCAN relaxation in VASP, 6 runs (100 atoms): 1,697 to 3,723 s each on 16 vCPUs (AMD EPYC, Intel Xeon).", "r²SCAN elastic constants in VASP, 6 runs (100 atoms): 1,577 to 3,270 s each on 16 vCPUs (AMD EPYC, Intel Xeon)."]}